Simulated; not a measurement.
{"formula": "LaScNpO6", "space_group": "P-31c", "property": "magnetic ground state among collinear orders", "method": {"name": "r²SCAN+U (U = 1 eV on Np)", "program": "dft", "known_error": "Our tests don't give its error for the magnetic order of a compound of Np or Pu, and it can choose the wrong order, or give one to a crystal that really has none."}, "notes": ["The moments are spins alone, and a site's is that within a sphere whose radius is about 0.4 of its atom's shortest bond.", "The values with spin–orbit coupling rest on a further run, with no atom moved and the spins started along c. All the others leave it out. A small change in an actinide's spin doesn't show that the coupling matters little.", "The moments on neptunium are the spins alone, without the orbital moment, which opposes the spin and is usually as large or larger. The real moments on neptunium, and their order, may be quite different, or they may vanish.", "With spin–orbit coupling a gap in r²SCAN+U is usually too narrow, so it needn't be nearer the real one than the gap without."], "caution": "Some of these results are doubtful; see the notes after them.", "structure": {"cell": {"a": 5.547, "c": 10.132}, "sites": [["La", "2b", 0, 0, 0], ["Sc", "2c", "1/3", "2/3", 0.25], ["Np", "2d", "2/3", "1/3", 0.25], ["O", "12i", 0.0066, 0.3645, 0.6416]], "relaxed_in": "r²SCAN+U (U = 1 eV on Np)", "starting_structure": "a calculated one from the Alexandria database"}, "values": {"magnetic_order": "ferromagnetic", "kind_of_order_is_decided_in_this_method": false, "net_moment_μB_per_formula_unit": 1.0, "magnetisation_T": 0.086, "site_moments_μB": {"Np": 1.05, "O": -0.05}, "with_spin_orbit": {"sizes_of_spin_moments_μB": {"Np": 0.97}, "net_spin_moment_μB_per_formula_unit": 0.94}, "without_it_on_the_same_k_points": {"sizes_of_spin_moments_μB": {"Np": 1.05}, "net_spin_moment_μB_per_formula_unit": 1.0}, "list_of_orders": [{"order": "parallel spins", "energy_meV_per_magnetic_atom": 0}, {"order": "spins opposed in none of the Np–Np pairs at 5.55 Å and half at 5.99 Å", "energy_meV_per_magnetic_atom": 0.0}, {"order": "spins opposed in none of the Np–Np pairs at 5.55 Å and all at 5.99 Å", "energy_meV_per_magnetic_atom": 0.0}, {"order": "spins opposed in 2/3 of the Np–Np pairs at 5.55 Å and 1/3 at 5.99 Å", "energy_meV_per_magnetic_atom": 0.2}]}, "ground_state": {"method": "r²SCAN+U", "program": "dft", "energy_above_hull_meV_per_atom": 17}, "notes_on_the_results": {"notes": ["By their coarse meshes of k-points, the list's energies can be several meV off.", "The lowest orders that were compared lie within 1 meV per magnetic atom of each other, so in this method the crystal would order only below about 10 K, if at all, unless other pairs of spins couple more strongly.", "The magnetic order is undecided, since the lowest states are too close to rank with confidence. One of them has opposed spins and no net moment, and the values are for another.", "This is the lowest state found from seven collinear starts. The list's distances and energies, per Np, are from rougher runs with fewer k-points, on the structure relaxed from parallel spins. The gap depends on the order: in r²SCAN+U and on the same k-points, another state, with opposed spins and no net moment, has a gap that is 0.10 eV wider. The list leaves out further states, from +0.3 up.", "The electrons with a U may settle in several states, and this is the lowest that a search found in this cell."]}}